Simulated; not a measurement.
{"formula": "Sc2CCl2", "space_group": "P-3m1", "property": "relaxed structure and formation energy", "method": {"name": "r²SCAN+rVV10", "program": "dft", "known_error": "On layered crystals in our tests, it missed measured formation enthalpies by 0.08 eV per atom and volumes by 1.9% on average. Its competing phases and elements may have used any of our builds. Put on one zero, their energies agreed within 0.13 meV per atom in nine of ten, but about one magnetic run in fifty ended in another state."}, "notes": ["The hull is built from a list of measured and predicted phases of these elements, in the same method. Most of those were relaxed by a learned potential and then loosely by DFT, which in a few left the potential's cell as it was.", "In our tests the cohesive energies of 22 transition metals missed by 0.4 eV per atom on average, and a compound carries its elements' errors in proportion."], "caution": "Some of these results are doubtful; see the notes after them.", "values": {"formation_energy_eV_per_atom": -1.878, "energy_above_hull_meV_per_atom": 0, "cohesive_energy_eV_per_atom": 5.63, "band_gap_eV": 1.09, "gap_is_direct": false, "least_direct_gap_eV": 1.41, "density_g_per_cm3": 3.18, "volume_Å3_per_atom": 18.03, "magnetic_order": "none", "dimensions_of_bonding": 2, "is_polar": false, "nearest_neighbours_Å": {"Sc–C": 2.33, "Sc–Cl": 2.58}, "neighbours": {"Sc": "3 C at 2.33 Å and 3 Cl at 2.58 Å [ScC₃Cl₃ octahedron, angles 83 to 95°]", "C": "6 Sc at 2.33 Å", "Cl": "3 Sc at 2.58 Å"}, "shortest_distances_of_other_pairs_Å": {"Sc–Sc": 3.15}, "lowest_mixture_of_other_formulas": [{"formula": "Sc4C2Cl3", "space_group": "Pnma", "share_of_atoms": 0.568, "formation_energy_eV_per_atom": -1.708, "structure_is_by_analogy": true}, {"formula": "Sc7C2Cl10", "space_group": "C2/m", "share_of_atoms": 0.4, "formation_energy_eV_per_atom": -2.121, "structure_is_from": "the Materials Project"}, {"formula": "C", "share_of_atoms": 0.032}], "energy_above_that_mixture_meV_per_atom": -59}, "structure": {"cell": {"a": 3.427, "c": 8.864}, "sites": [["Sc", "2d", "1/3", "2/3", 0.1385], ["C", "1a", 0, 0, 0], ["Cl", "2d", "1/3", "2/3", 0.6741]], "relaxed_in": "r²SCAN+rVV10", "before_relaxation": {"source": "a calculated one from the Materials Project", "space_group": "P-3m1", "cell": {"a": 3.444, "c": 10.071}, "sites": [["Sc", "2d", "1/3", "2/3", 0.1221], ["C", "1a", 0, 0, 0], ["Cl", "2d", "1/3", "2/3", 0.7125]]}}, "notes_on_the_results": {"notes": ["DFT reaches this structure both by itself and after a learned potential has taken the relaxation's first steps. No distortion of lower symmetry was looked for, except any that an order of spins or orbitals brings, so the crystal may be unstable against one.", "Through its 3 C and 3 Cl, Sc shares edges with 9 Sc, and corners with 3 Sc (Sc–C–Sc 180°).", "The strongest bonds, judged by their lengths, form layers, and the shortest contact between those is Cl–Cl at 3.67 Å.", "The formation energy is relative to hcp Sc (ferromagnetic in r²SCAN+rVV10, unlike the real metal; the moments lower that metal by about 40 meV per Sc atom), graphite and Cl₂ molecules.", "Another structure of this formula, one built by analogy with a form of Lu₂CCl₂, in space group R-3m, is level with the crystal, and has nearly the same volume.", "No moments survive from a start with parallel spins.", "The band gap is indirect, from Γ to M. The least direct gap lies at M.", "At its size, the gap in r²SCAN+rVV10 is typically 20 to 40% too narrow, by our tests, and can be under half the real one."]}, "run_times": {"relaxation_and_ground_state": ["r²SCAN+rVV10 single point, 2 runs (5 atoms, 144 k-points, spin-polarised): 5 s each on 4 vCPUs (Intel Xeon 6975P-C).", "r²SCAN+rVV10 relaxation, 4 runs (5 atoms): from 5 s (72 k-points, 6 steps) to 12 s (605 k-points, 2 steps) on 4 vCPUs, summing to 33 s.", "r²SCAN+rVV10 single point with band energies, 2 runs (5 atoms, 144 k-points): 4 s (bands at 8 k-points) and 8 s (bands at 70 k-points) on 4 vCPUs (AMD EPYC).", "Together these used 3.7 vCPU-minutes."]}}